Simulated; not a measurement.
{"formula": "La4Pt2I3", "space_group": "P-3m1", "property": "Bader charges", "method": {"name": "r²SCAN+rVV10, with Bader's analysis of the density", "program": "our DFT code", "known_error": "In our tests on over 100 crystals, our DFT code's and VASP's mean charges of an element differed by 0.01 e in the median, and by about 0.3 e at most, in perchlorates, where our DFT code's match a calculation with all the electrons."}, "notes": ["Sites are numbered by element in the order of the structure's list, and are given only where an element's atoms differ by 0.05 e or more.", "A Bader charge is not an oxidation state: in a salt it's usually smaller, and in an alloy it also counts how the atoms share the space.", "Our own script averages the atoms' charges, and gives any maximum of the density on a bond between two like atoms of a non-metal or metalloid to those atoms.", "Electrons between the atoms, as in an electride, count as an atom's unless the density has a maximum there.", "The values leave out spin–orbit coupling."], "values": {"mean_charges_e": {"La": 1.55, "Pt": -2.0, "I": -0.73}, "charges_of_unlike_sites_e": {"La1": 1.62, "La2": 1.47, "I1": -0.84, "I2": -0.67}, "mean_basin_volumes_Å3": {"La": 23.9, "Pt": 35.4, "I": 46.5}}, "structure": {"cell": {"a": 4.278, "c": 19.319}, "sites": [["La", "2c", 0, 0, 0.298], ["La", "2d", "1/3", "2/3", 0.131], ["Pt", "2d", "1/3", "2/3", 0.7903], ["I", "1a", 0, 0, 0], ["I", "2d", "1/3", "2/3", 0.4124]], "relaxed_in": "r²SCAN+rVV10", "starting_structure": "a calculated one from the Alexandria database"}, "ground_state": {"method": "r²SCAN+rVV10", "program": "our DFT code", "energy_above_hull_meV_per_atom": 13, "magnetic_order": "none"}, "run_times": {"this_property": ["Our DFT code, r²SCAN+rVV10 single point with Bader charges (9 atoms, 288 k-points): 59 s on 4 vCPUs (Intel Xeon)."]}}